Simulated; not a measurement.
{"formula": "Cu2HgGeTe3S", "space_group": "Cm", "property": "band gap", "method": {"name": "HSE06, without phonons or spin–orbit coupling, but for the values that name the coupling", "program": "dft", "known_error": "In our tests on 80 compounds of Cu or Ag, HSE06 missed the measured gap by 0.35 eV on average, and was usually too narrow."}, "notes": ["The change that spin–orbit coupling makes to the gap is from HSE06 made self-consistent with it.", "Coordinates of k are in the reciprocal axes of the conventional cell.", "The remaining notes are on the crystal's structure and ground state.", "r²SCAN+rVV10 puts Cu's and Ag's filled d levels too high, so such a compound's gap is typically 0.6 to 1.1 eV too narrow, and can close."], "caution": "Some of these results are doubtful; see the notes after them.", "values": {"band_gap_eV": 0.37, "gap_type": "indirect", "valence_top_at": "Γ", "conduction_bottom_at": "zone-boundary point k = (1, 0, −0.5)", "least_direct_gap_eV": 0.49, "least_direct_gap_at": "Γ", "band_gap_with_spin_orbit_eV": 0.25, "least_direct_gap_with_spin_orbit_eV": 0.37}, "structure": {"cell": {"a": 8.453, "b": 8.495, "c": 7.092, "beta": 125.67}, "sites": [["Cu", "4b", 0, 0.2237, 0], ["Hg", "2a", 0.4859, 0, 0.4676], ["Ge", "2a", 0.0084, 0, 0.462], ["Te", "2a", 0.6251, 0, 0.1884], ["Te", "4b", 0.1319, 0.2347, 0.7537], ["S", "2a", 0.0987, 0, 0.2137]], "relaxed_in": "r²SCAN+rVV10", "starting_structure": "a calculated one from the Open Quantum Materials Database"}, "ground_state": {"method": "r²SCAN+rVV10", "program": "dft", "energy_above_hull_meV_per_atom": 36, "band_gap_eV": 0.0, "band_gap_with_spin_orbit_eV": 0.0, "magnetic_order": "none"}, "notes_on_the_results": {"notes": ["In so narrow a gap the coupling may have inverted the bands, which this calculation doesn't check."]}, "run_times": {"this_property": ["HSE06 single point with band energies, 4 runs (8 atoms): from 30 s (75 k-points, bands at 3 k-points) to 64 s (75 k-points, bands at 5 k-points) on 16 vCPUs, summing to 2.7 min.", "HSE06 single point, 2 runs (8 atoms): 44 s (45 k-points) and 80 s (75 k-points) on 16 vCPUs (Intel Xeon).", "HSE06+SOC single point with band energies, 5 runs (8 atoms, 45 k-points): from 3.9 min (bands at 2 k-points) to 8.7 min (bands at 5 k-points) on 16 vCPUs, summing to 29 min.", "Together these used 9.0 vCPU-hours."]}}